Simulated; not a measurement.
{"formula": "NaGe3P3", "space_group": "Pmc2_1", "property": "relaxed structure and ground state", "method": {"name": "r²SCAN+rVV10", "program": "dft", "in_general": "The crystal is relaxed with density functional theory in a plane-wave PAW code, using r²SCAN+rVV10, with spin. That is r²SCAN, a meta-GGA functional, with the nonlocal rVV10 term for dispersion forces. DFT starts from a learned potential's guess (PET-MAD or PET-OMat) where that lies near the starting structure, and from the starting structure too where the guess goes far. A few collinear magnetic orders are tried wherever a moment survives, and the relaxation keeps the starting symmetry unless such an order lowers it. All this is at 0 K, for perfectly ordered crystals, without zero-point energy, spin–orbit coupling or a Hubbard U."}, "values": {"volume_Å3_per_atom": 22.27, "density_g_per_cm3": 3.56, "formation_energy_eV_per_atom": -0.214, "cohesive_energy_eV_per_atom": 3.64, "band_gap_eV": 1.31, "least_direct_gap_eV": 1.66, "magnetic_order": "none"}, "structure": {"cell": {"a": 3.618, "b": 8.32, "c": 10.356}, "sites": [["Na", "2a", 0, 0.1343, 0], ["Ge", "2a", 0, 0.2051, 0.2835], ["Ge", "2a", 0, 0.5006, 0.8521], ["Ge", "2b", 0.5, 0.3139, 0.5865], ["P", "2a", 0, 0.2671, 0.7229], ["P", "2b", 0.5, 0.1264, 0.4211], ["P", "2b", 0.5, 0.433, 0.9907]], "relaxed_in": "r²SCAN+rVV10", "starting_structure": "a measured one from the Crystallography Open Database", "before_relaxation": {"space_group": "Pmc2_1", "cell": {"a": 3.628, "b": 8.407, "c": 10.332}, "sites": [["Na", "2a", 0, 0.13, 0], ["Ge", "2a", 0, 0.2058, 0.277], ["Ge", "2a", 0, 0.4969, 0.8549], ["Ge", "2b", 0.5, 0.3148, 0.588], ["P", "2a", 0, 0.2654, 0.7242], ["P", "2b", 0.5, 0.1288, 0.423], ["P", "2b", 0.5, 0.4323, 0.9948]]}}, "measured": ["Measured at 93 K: a = 3.628 Å, b = 8.407 Å and c = 10.332 Å (Feng et al., Dalton Transactions, 2011; COD 7017702). The relaxed volume is 1.1% smaller. In the measured cell, the relaxed fractional coordinates put every atom within 0.08 Å of its measured place."], "notes_on_the_results": {"notes": ["Relaxed NaGe₃P₃: space group Pmc2_1, 14 atoms in the primitive cell, 22.27 Å³ per atom, 3.56 g/cm³", "Neighbours: Na has 5 P (2 at 2.94 and 3 at 3.08 Å) and 1 Ge at 2.99 Å. Ge1 has 2 P at 2.39 Å, 1 Ge at 2.55 Å and 1 Na at 2.99 Å. Ge2 has 3 P (1 at 2.36 and 2 at 2.38 Å) and 1 Ge at 2.55 Å [GeP₃, with angles of 98 and 99°]. Ge3 has 4 P (1 at 2.32 and 3 at 2.33 Å) [GeP₄ tetrahedron, angles 102 to 114°]. P1 has 3 Ge (2 at 2.33 and 1 at 2.36 Å) and 1 Na at 3.08 Å. P2 and P3 have 3 Ge at 2.32 to 2.39 Å and 2 Na at 2.94 to 3.08 Å. The shortest Na–Na distance is 3.62 Å.", "Formation energy: −0.214 eV per atom, from bcc Na (space group Im-3m), Ge (space group Fd-3m) and black P (space group Cmce; measured enthalpies usually start from red P or else from white P, which lies higher).", "Magnetism: no moments survive from a start with parallel spins.", "Band gap (r²SCAN+rVV10): 1.31 eV, indirect, from the zone-boundary point k = (0, 0.5, 0) to the zone-boundary point k = (0.5, 0, 0). The least direct gap is 1.66 eV, at a point near k = (0, 0, 0.44). Here k is in the reciprocal axes of the conventional cell."]}, "run_times": {"this_calculation": ["r²SCAN+rVV10 single point, 2 runs (14 atoms): 47 s (32 k-points, spin-polarised) and 62 s (120 k-points) on 4 vCPUs (Intel Xeon).", "r²SCAN+rVV10 relaxation (14 atoms, 32 k-points, 8 steps): 22 s on 16 vCPUs (Intel Xeon).", "r²SCAN+rVV10 single point with band energies (14 atoms, 32 k-points, bands at 68 k-points): 16 s on 16 vCPUs (Intel Xeon).", "r²SCAN+rVV10 single point with band energies, 2 runs (14 atoms, 32 k-points): 22 s (bands at 7 k-points) and 32 s (bands at 20 k-points) on 4 vCPUs (Intel Xeon).", "Together these used 21 vCPU-minutes."]}}